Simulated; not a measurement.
{"formula": "RbLiHo2O4", "space_group": "Cmcm", "property": "relaxed structure and formation energy", "method": {"name": "r²SCAN", "program": "our DFT code", "known_error": "On compounds of trivalent lanthanides with 4f in the core in our tests, it missed measured volumes by 1.5% and five formation enthalpies by 0.1 eV per atom on average. Its competing phases and elements may have used any of our builds. Put on one zero, their energies agreed within 0.13 meV per atom in nine of ten, but about one magnetic run in fifty ended in another state."}, "notes": ["A learned potential took the relaxation's first steps, and DFT finished it. No distortion of lower symmetry was looked for, except any that an order of spins or orbitals brings, so the crystal may be unstable against one.", "The hull is built from a list of measured and predicted phases of these elements, in the same method. Most of those were relaxed by a learned potential and then loosely by DFT, which in a few left the potential's cell as it was.", "A label such as O1 counts that element's sites, in the structure's order.", "The formation energy is relative to bcc Rb, bcc Li, hcp Ho (taken without spin, though weak 5d moments would lower that metal by about 20 meV per atom in r²SCAN with 4f frozen) and O₂ molecules.", "Our list of phases has no other structure of this formula, so none was compared.", "Ho is calculated as trivalent, with its 4f electrons held in the core, so their moment and levels are left out. Its PAW file is pslibrary's, regenerated with an added f projector that was set by agreement with VASP.", "Holding 4f in the core leaves false steps in formation energy from one lanthanide to the next. In our tests against measurement, and relative to La₂O₃, the sesquioxides in plain r²SCAN are bound too weakly by 0.4 eV for each Pr, 0.25 for Nd and 0.1 for Sm, and too strongly by up to 0.1 for Tb to Er and 0.2 for Tm. Gd's and Lu's, with 4f in the valence, are 0.15 and 0.2 too weak on that scale. The steps are smaller in alloys. The energy above the hull mostly cancels these steps. A frozen 4f shell overstates the lanthanides' contraction. In our r²SCAN tests against measured cells, insulators' volumes were typically 2% too large with Pr or Nd and 1 to 2% too small with Dy to Tm, against 0.5% too large with Y, La or Lu.", "The gap in r²SCAN is usually too narrow, but the 4f levels that are left out, above all Pr's and Tb's, can really lie inside a wide gap, and make the real one narrower still."], "values": {"formation_energy_eV_per_atom": -3.118, "energy_above_hull_meV_per_atom": 0, "band_gap_eV": 4.16, "gap_is_direct": false, "least_direct_gap_eV": 4.18, "density_g_per_cm3": 7.06, "volume_Å3_per_atom": 14.3, "magnetic_order_without_4f_moments": "none", "dimensions_of_bonding": 3, "is_polar": false, "nearest_neighbours_Å": {"Li–O": 1.91, "Ho–O": 2.23, "Rb–O": 2.89}, "neighbours": {"Rb": "8 O (2 at 2.89, 4 at 2.99 and 2 at 3.11 Å) and 2 Li at 3.05 Å [1 more O at 3.45 Å]", "Li": "4 O (2 at 1.91 and 2 at 1.95 Å) [LiO₄, with angles of 101, 124 and 131°]", "Ho": "6 O at 2.23 to 2.41 Å [HoO₆ octahedron, angles 79 to 101°]", "O1": "4 Ho at 2.41 Å and 2 Rb at 3.11 Å", "O2": "2 Li at 1.95 Å (124° apart), 2 Ho at 2.24 Å and 2 Rb at 2.89 Å", "O3": "1 Li at 1.91 Å, 3 Ho (2 at 2.23 and 1 at 2.25 Å) and 2 Rb at 2.99 Å"}, "shortest_distances_of_other_pairs_Å": {"Li–Ho": 2.85, "Ho–Ho": 3.39, "Rb–Rb": 3.43, "Li–Li": 3.43, "Rb–Ho": 3.78}, "lowest_mixture_of_other_formulas": [{"formula": "LiHoO2", "space_group": "Pnma", "share_of_atoms": 0.5, "formation_energy_eV_per_atom": -3.223, "structure_is_by_analogy": true}, {"formula": "RbHoO2", "space_group": "R-3m", "share_of_atoms": 0.5, "formation_energy_eV_per_atom": -2.997, "structure_is_from": "the Materials Project"}], "energy_above_that_mixture_meV_per_atom": -8}, "structure": {"cell": {"a": 3.429, "b": 11.554, "c": 11.546}, "sites": [["Rb", "4c", 0, 0.0997, 0.25], ["Li", "4c", 0, 0.8185, 0.25], ["Ho", "8f", 0, 0.3654, 0.0585], ["O", "4a", 0, 0, 0], ["O", "4c", 0, 0.398, 0.25], ["O", "8f", 0, 0.2504, 0.5993]], "relaxed_in": "r²SCAN", "before_relaxation": {"source": "a calculated one from the Alexandria database", "space_group": "Cmcm", "cell": {"a": 3.466, "b": 11.674, "c": 11.66}, "sites": [["Rb", "4c", 0, 0.0988, 0.25], ["Li", "4c", 0, 0.8189, 0.25], ["Ho", "8f", 0, 0.3651, 0.0586], ["O", "4a", 0, 0, 0], ["O", "4c", 0, 0.3984, 0.25], ["O", "8f", 0, 0.25, 0.5986]]}}, "notes_on_the_results": {"notes": ["Through its 4 O, Li shares edges with 4 Ho, and corners with 2 Li (Li–O–Li 124°) and 2 Ho. Through its 6 O, Ho shares edges with 2 Li and 5 Ho, and corners with 1 Li and 3 Ho (Ho–O–Ho 161 to 180°). That count leaves out Rb.", "The relaxed crystal is itself among the listed phases, one from Alexandria.", "No moments survive from a start with parallel spins.", "The band gap is indirect, from a point near k = (0, 1, 0.22) to the zone-boundary point k = (0, 1, 0). At their nearest, the two edges' k-points lie 0.12 Å⁻¹ apart. The least direct gap lies at the zone-boundary point k = (0, 1, 0). Here k is in the reciprocal axes of the conventional cell."]}, "run_times": {"relaxation_and_ground_state": ["The learned potential PET-OMat, first guess at the structure, which DFT may not use (16 atoms): 11 s on 4 vCPUs (AMD EPYC).", "Our DFT code, r²SCAN single point, 2 runs (16 atoms): 26 s (48 k-points, spin-polarised) and 28 s (192 k-points) on 4 vCPUs (Intel Xeon).", "Our DFT code, r²SCAN relaxation (16 atoms, 48 k-points, 6 steps): 17 s on 4 vCPUs (Intel Xeon).", "Our DFT code, r²SCAN single point with band energies (16 atoms, 48 k-points, bands at 71 k-points): 6 s on 16 vCPUs (Intel Xeon).", "Our DFT code, r²SCAN single point with band energies (16 atoms, 48 k-points, bands at 17 k-points): 18 s on 4 vCPUs (Intel Xeon).", "Together these used 8.3 vCPU-minutes."]}}